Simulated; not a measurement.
{"film": "Mo", "face": "Mo(111)", "precursor": "MoO2(acac)2", "co_reactants": ["O2"], "abbreviations": {"Hacac": "acetylacetone (enol), C5H8O2", "acac": "acetylacetonate, C5H7O2"}, "about": "A calculated cycle of thermal atomic layer deposition (ALD), in growth on one face of the film itself, so it says nothing of nucleation on another material. Its values are calculated, and use a measurement only where they say so. The precursor and the process may never have been tried, and volatility wasn't calculated. * marks an adsorbed species, (g) a gas and (s) a solid. Formulas show which atoms are joined, and no multiple bonds.", "caveat": "In rev-vdW-DF2's tests of this slab with Cl, CO and an adatom, a finer k-mesh than the energies' moved an energy of adsorption by up to 0.03 eV (1.5%), a wider cell (where the site was the same) by 0.010 eV (0.6%), and more held layers by 0.06 eV (3.7%), where the percentages are of those energies' mean size.", "series": ["Thermal ALD on Mo(111) with O2, in which the metal's precursor changes", "Thermal ALD on Mo(111) from MoO2(acac)2, in which the co-reactant changes", "Thermal ALD from MoO2(acac)2 and O2, in which the film or its face changes"], "conditions": "MoO2(acac)2 at 10 Pa for 2 s, then O2 at 100 Pa for 10 s, each followed by 5 s in vacuum.", "method": {"slab": "The slab was cut from the crystal at rev-vdW-DF2's lattice (a = 3.149 Å), and is 9.7 Å thick, with its lowest 50% of atoms held. In rev-vdW-DF2 its surface energy is 8% above that of the lowest face that was tried, (110).", "dft": "Plane-wave PAW DFT in our DFT code. Each adsorbed fragment and each step was calculated alone on a slab about 11 to 14 Å wide. Learned potentials proposed poses and paths, and rev-vdW-DF2 gave the structures and the adsorbates' harmonic vibrations. r²SCAN+rVV10, optB88-vdW and RPBE are single points on those. optB88-vdW is close kin to rev-vdW-DF2, so their agreement shows little. RPBE has no dispersion, and can leave a molecule unbound on those structures, which acts as a false barrier to its landing, so its kinetics means little for bulky precursors.", "network": "The steps were listed by rule: the loss of each ligand, the scissions of small fragments, chosen transfers of H and of ligands, and the ways to volatile products. A step outside that list may be faster. A metal complex or silane that any of our cycles doses is taken only in the pose in which it lands, even where a step makes it on the face. Some have a form that is lower by 0.2 to about 2 eV, so such a step can be far too slow. A larger ligand breaks down only by the one or two routes that a rough search with the learned potential PET-MAD found easiest, and takes H in one order. That choice matters: for one Ru precursor, adding other cycles' carbon fragments cut the growth 7 to 600 times, and the precursor's own deposition thousands of times.", "rates": "Harmonic transition-state theory, on the adsorbates' own modes less a saddle's lowest, with those under 50 cm⁻¹ raised to that, and ideal gases with their full entropy. There's no tunnelling, and equivalent paths count once. Diffusion and a molecule's landing in its adsorbed state are assumed to have no barrier. An atom joins or leaves a solid, with no barrier, as a bare adatom. On a flat face a lone one usually lies well above the solid, so the last ligand may leave more easily at a real step or island. A metal atom can also do so with one of the face's O, as at a kink, and in a further run with one halogen. Either can give etching, which may or may not be real. Where DFT's layers of a compound film's own elements, or of Al or Zn, gather into islands, atoms also pass straight between those and the solids, which can speed etching as well as growth, though a step's values are a lone adatom's. Other atoms first have to leave theirs.", "simulation": "Our own mean-field rate equations, with 15 sites a nm² and nothing fitted to measurements, ran from the clean face for up to 100 cycles. Residues can go on building up for thousands, so even a growth that isn't marked as still changing may later fall, or stop. By-products never return, one with a metal, Si or B but no C or H leaves no faster than its vapour pressure in that functional allows (where it isn't also a reactant, and the calculated solids and 100 Pa of O2 can make it up; RPBE's is often many powers of ten above the others', and can give false etching), and the face keeps its structure. In a cycle, residues stay on top and block the face, and a solid that their chemical potentials favour is only noted. The precursor was also run by itself, on the steps that all its cycles on this face share, and once more with its metal's carbides, nitrides, oxides and phosphides free to grow and one atomic layer of the film within reach. Any carbon of its own can also become graphite, with no barrier, in a third such run, and in no other. In those three its own O, and its N except on a nitride, are crowded as its other fragments are. No other solid has a surface of its own, so the model can miss the growth of an oxide that ends a real window. The cycles ended sooner only where they repeated exactly, or were very slow to integrate. Any others are marked as still changing if their deposit varied by over 5% plus 0.005 atoms a nm² in the last 30, unless they swing. A swing's mean can depend on the time steps. Bare foreign adatoms that are under 1e-20 a site name no solid, unless the face also holds islands of them, or bare carbon chains.", "crowding": "A fragment's binding weakens as in DFT's layers of it, or of one with the same two or more atoms other than H, and steeply beyond the densest, which a small cell can make too sharp for a large ligand. Any other, and NH3, is raised by the layer's spreading pressure times its van der Waals footprint, and if it's volatile by at most its binding. Any attraction in DFT's layers is left out, unless single atoms gather into islands. A gas with a calculated vapour pressure counts as volatile above 1e-4 Pa, a sharp switch that can itself start or stop the growth. Only this cycle's own layers lend their curves, so another cycle on this face may crowd the same fragment differently. A molecule that may lie on top of the layer takes almost no room, so one that evaporates slowly can pile up past a layer. A metal complex's saddle is raised as its reactants are, and any other by the mean of its two sides. There are no hydrogen bonds between unlike species, so NH3 and H2O are hindered too much. In 5678 of our rev-vdW-DF2 calculations of a fragment or a saddle in a layer of another, made after this rule was chosen, the mean rise was 0.52 eV, and 0.80 eV by this rule, whose mean error was 0.50 eV (77% of the rises' mean size). 40% of those layers were of O, CO, Cl or F, and 75% on pure metals. A full layer can jam, since a step's products need their whole size in it, which can give a false lack of growth. Growth can be very sensitive to those sizes: making one residue 7% smaller cut one cycle's a hundredfold, and giving fragments that differ only in H their own sizes, in place of one, moved some onsets by over 200 K, in several functionals alike. The model also assumes that H crowds only H, that bare metal atoms crowd only each other, that a co-reactant's own O, N, halogen, Si, B, Al or Zn species crowd only each other (but for O beside a halide or oxide precursor), and that all the rest crowd each other. In DFT's layers those groups do crowd each other. The assumption stands in for a real layer's defects and for reactions on top of it, so the groups' amounts can add up to more than a real face holds. One further run has a single group. Where a layer was calculated in two cells, and its lone fragment binds more strongly in the wider one than in the narrower, that gain is left out, as is any smaller repulsion. MoO and MoOH take MoO2's curve, scaled by their footprints."}, "checks_against_measurements": ["This model missed our pass mark against published processes (70% of each outcome right, and temperatures within 50 K, better than guessing their median and 75% in order). So did an earlier version, whose cases guided its changes. It ran at its own doses, on flat faces, and is fitted to no case, but wasn't built blind to any. Growth counted, self-limited or not, at any temperature that the paper tried, unless one foreign solid stayed favoured. The figures are rev-vdW-DF2's. Its new cases are too few for a pass. Of 6 processes that grew the metal, it grew it in 3, but all of those are just old cases with one more dose. In 6 that grew an oxide or a nitride, it grew no metal, but nothing else either. For 7 precursors, its temperatures of decomposition were a mean 219 K from the published ones (42% of the absolute temperature; +162 K with its sign), or 120 K (23%; +40 K) if their carbon can become graphite, against 85 K for guessing their median. Many of the published ones are only upper bounds, and one is disputed. On the old cases, which are no test of the changes, it grew the metal in 19 of the 24 that did (RPBE in 4, and rev-vdW-DF2 in 2 if every adsorbate crowds every other), and wrongly in 3 of the 11 that didn't. It was off by 78 K (16%; +58 K) in 18 lowest reported temperatures of growth, against 47 K for guessing, and by 267 K (50%; +255 K) in 8 of decomposition, or 126 K (24%; +37 K) with graphite, against 86 K. Temperatures outside 50 to 650 °C count as those ends, and without graphite 9 of the 15 precursors didn't decompose below 650 °C. Most of the processes that grew the metal burn the ligands of Ru, Rh or Ir, and none confirms the model's growth from a chloride, or of a silicide or an aluminide.", "The model also missed our pass mark on published processes for Co, Cu, Ni, Pt, W and four nitrides, with no silicide or aluminide among them. They were listed beforehand, but the model was then changed after runs on closely related cycles, and a few weren't calculated. In rev-vdW-DF2 it grew the metal in 13 of 15 that did (7 if every adsorbate crowds every other, and 4 in RPBE), though two of those were only a Cu precursor's own decomposition. The count stayed at 13 until more of nitrogen's steps were added, which made it 14, but that came after these results had been seen, so the gain is no test. It grew the metal in just 2 of 12 more that had been set aside as poorer tests. It grew a conducting nitride in 2 of 10 that did, and only from 450 °C. Of 28 that gave an oxide, another nitride or nothing, it wrongly grew the conductor in 11 (4 with that crowding), and nothing in 14. With O₂ or O₃ as the only co-reactant, all 12 processes of Co, Cu, Ni and W really gave oxides, but it gave the metal in 7. It was off by a mean 122 K (23% of the absolute temperature; +89 K with its sign) in 11 lowest reported temperatures of growth, most of all on the nitrides, against 79 K for guessing their median. In 11 temperatures of decomposition, many only bounds and none on Cu or Ni, it was off by 264 K (51%; +264 K), or 135 K (26%; +84 K) with graphite, against 66 K. Those figures count as 650 °C the 2 that didn't grow below that, and the 7 that didn't decompose (1 with graphite).", "Against the tabulated enthalpies of 26 whole reactions of 12 precursors (halides, carbonyls and RuO₄), for each molecule of precursor, the mean absolute error was 1.57 eV (47% of the mean size) in rev-vdW-DF2, 1.59 (47%) in r²SCAN+rVV10, 1.94 (57%) in optB88-vdW and 1.76 (52%) in RPBE. Every one was too far uphill in every method, so the methods' spread doesn't show this error. VASP repeated three of them in all but RPBE, and was a further 0.05 to 0.36 eV uphill (2% to 13% of the error). In rev-vdW-DF2, 93 differences between them of over 0.3 eV (5.1 on average) were 15% off, and 95% had the right sign. So rev-vdW-DF2 missed our pass mark (0.5 eV and 15%). For 3 that burn two precursors' ligands, the mean absolute error was 5.53 eV (8.9% of the mean size) in rev-vdW-DF2, 4.46 (7.1%) in r²SCAN+rVV10, 5.67 (9.1%) in optB88-vdW and 4.88 (7.8%) in RPBE. So rev-vdW-DF2 missed our pass mark (the same).", "Against 15 barriers of small molecules on Ru, Rh, Ir and NiAl, derived from measurements (three are those of functionals that match molecular beams, one of them RPBE), the mean absolute error was 0.41 eV (46% of the mean size) in rev-vdW-DF2, 0.50 (55%) in r²SCAN+rVV10, 0.35 (39%) in optB88-vdW and 0.16 (18%) in RPBE. On average rev-vdW-DF2 put the 7 from the gas 0.56 eV (77%) too low, the 5 splittings on the surface 0.29 eV (31%) too low and the 3 recombinations 0.28 eV (22%) too high. In rev-vdW-DF2, 29 differences between them of over 0.2 eV (0.87 on average) were 58% off, and 86% had the right sign. So rev-vdW-DF2 missed our pass mark (0.2 eV and 25%, with differences under 50% off and 85% right in sign). RPBE met it. Trends between faces are barely tested. No measured case had a halogen, a precursor or a large ligand, or was on Mo or a silicide.", "Against 9 binding energies of H, O and small molecules on Ru, Rh and Ir, derived from measurements, the mean absolute error was 0.33 eV (29% of the mean size) in rev-vdW-DF2, 0.49 (43%) in r²SCAN+rVV10, 0.33 (29%) in optB88-vdW and 0.29 (25%) in RPBE. In rev-vdW-DF2, all of them were too strong. RPBE's error is mostly that of NH₃ and two alkanes, which it binds too weakly or not at all. In rev-vdW-DF2, 7 differences between them of over 0.2 eV (0.61 on average) were 25% off, and 100% had the right sign. So rev-vdW-DF2 missed our pass mark (0.2 eV and 25%, with differences under 50% off and 85% right in sign). Trends between faces are barely tested. No measured case had a halogen, a precursor or a large ligand, or was on Mo or a compound."], "this_network": {"fragments": 84, "steps": {"with a saddle": 152, "with no saddle on their lowest proposed path": 3, "with an estimated top": 5, "dropped, since a fragment of theirs falls apart by itself": 1, "left out for want of a value": 1}, "layers": 13, "left_out": ["Mo(acac)2* + O* → Mo(CH3C(O)CHC(CH2)O)(acac)* + OH*"]}, "how_steps_are_given": "Each functional's list is the reaction energy and the barrier (electronic, in eV), and log10 of the rate constant per second at 200, 300 and 400 °C. All are for the bare face, and count from reactants that lie apart, so crowding changes them. A rate is the constant times each reactant's coverage, and a landing's is for one site at its dose's pressure. The bonds and the prefactor are rev-vdW-DF2's, and the prefactor goes with the electronic barrier at 300 °C. The lists of fastest steps rank only scissions, chosen transfers and desorption, and not additions or most other reverse steps, which may be faster.", "cycle": {"simulation": "rev-vdW-DF2's at 500 °C", "outcome": "self-limited growth, with solid MoC favoured", "its last cycle's balance for each Mo atom, to two figures, without traces but with side reactions, which an endless supply of gas can make huge": "MoO2(acac)2(g) + 2 O2(g) → Mo(s) + 10 CO(g) + 7 H2(g)", "route": "One closed route along that cycle's net flows, for one unit of Mo. Others run beside it, so its net reaction needn't be the balance.", "net": {"reaction": "MoO2(acac)2(g) + 2 O2(g) → Mo(s) + 10 CO(g) + 7 H2(g)", "electronic energy, and free energy at 200, 300 and 400 °C with each gas at 1 bar, in eV": {"rev-vdW-DF2": [7.54, -3.99, -5.99, -7.98], "r²SCAN+rVV10": [9.0, -2.54, -4.53, -6.53], "optB88-vdW": [7.14, -4.39, -6.38, -8.38], "RPBE": [5.48, -6.06, -8.05, -10.05]}, "agreement": "The functionals agree on the sign at 300 °C, where they differ by up to 3.52 eV, or 56% of its mean size.", "by_other_methods": {"about": "Enthalpy at 298 K, partly from measurement. The gases and the solid's free atoms are in each method, in Gaussians, with rev-vdW-DF2's vibrations. The atoms condense by their elements' measured enthalpies of sublimation (CRC Handbook, 2000), and a compound forms from its elements in rev-vdW-DF2. It has no spin–orbit coupling, whose lowering of a heavy atom would put deposition further downhill. No rate or simulation uses it. Against the tabulated enthalpies of 12 reductions of gaseous halides and oxides by H₂, the mean absolute error was 0.46 eV (20% of the mean size) in ωB97M-V, 0.55 (23%) in ωB97M(2) and 0.35 (15%) in CCSD(T). So ωB97M-V missed our pass mark (0.5 eV and 15%). On the 26 reactions by which the slabs' methods were checked, the mean absolute error was 0.72 eV (21% of the mean size) in ωB97M-V, 0.85 (25%) in ωB97M(2) and 0.32 (9.4%) in CCSD(T). On the 3 that burn ligands, the mean absolute error was 1.68 eV (2.7% of the mean size) in ωB97M-V, 1.68 (2.7%) in ωB97M(2) and 0.32 (2.1%) in CCSD(T) (on the 1 that gave a value). No scored case had Rh or Ir.", "enthalpy_at_25_°C_eV": {"CCSD(T)": 0.9, "ωB97M-V": 1.21, "ωB97M(2)": 1.88}}}, "doses": [{"dose": "MoO2(acac)2", "sum": "MoO2(acac)2(g) + 4 O* → Mo(s) + 10 CO(g) + 7 H2(g)", "steps": [{"step": "MoO2(acac)2(g) → MoO2(acac)2*", "rev-vdW-DF2": [-6.98, 0.0, 3.7, 3.6, 3.6], "r²SCAN+rVV10": [-7.83, 0.0, 3.7, 3.6, 3.6], "optB88-vdW": [-6.87, 0.0, 3.7, 3.6, 3.6], "RPBE": [-3.45, 0.0, 3.7, 3.6, 3.6]}, {"step": "MoO2(acac)2* → MoO2(acac)* + acac*", "note": "Its lowest proposed path had no saddle. Any further barrier is the height of a pose on that path over the lowest one.", "rev-vdW-DF2": [-1.28, 0.2, 10.1, 10.6, 11.0], "r²SCAN+rVV10": [-1.36, 0.17, 10.3, 10.8, 11.1], "optB88-vdW": [-1.16, 0.17, 10.4, 10.9, 11.2], "RPBE": [-0.98, 0.15, 10.6, 11.0, 11.3], "log10_prefactor": 12.3}, {"step": "MoO2(acac)* → MoO2* + acac*", "note": "Its lowest proposed path only rose, with no saddle, so the barrier is a lower bound for that path.", "rev-vdW-DF2": [-0.58, 0.55, 7.5, 8.5, 9.2], "r²SCAN+rVV10": [-0.59, 0.65, 6.5, 7.6, 8.5], "optB88-vdW": [-0.58, 0.5, 8.1, 9.0, 9.6], "RPBE": [-0.68, 0.45, 8.6, 9.4, 10.0], "log10_prefactor": 13.4}, {"step": "acac* → CH3C(O)CHC(CH2)O* + H*", "times": "2", "rev-vdW-DF2": [-0.37, 0.37, 10.1, 10.5, 10.8], "r²SCAN+rVV10": [-0.5, 0.35, 10.2, 10.6, 10.9], "optB88-vdW": [-0.38, 0.43, 9.4, 10.0, 10.3], "RPBE": [-0.26, 0.55, 8.1, 8.9, 9.4], "bonds_at_the_saddle": "C–H 1.55 Å", "log10_prefactor": 13.7}, {"step": "CH3C(O)CHC(CH2)O* → CH2C(O)CHC(CH2)O* + H*", "times": "2", "rev-vdW-DF2": [-0.37, 0.24, 11.1, 11.3, 11.5], "r²SCAN+rVV10": [-0.45, 0.22, 11.2, 11.4, 11.6], "optB88-vdW": [-0.3, 0.31, 10.3, 10.7, 10.9], "RPBE": [-0.35, 0.35, 9.9, 10.4, 10.7], "bonds_at_the_saddle": "C–H 1.51 Å", "log10_prefactor": 13.4}, {"step": "CH2C(O)CHC(CH2)O* → CH2C(O)CHC(CH)O* + H*", "times": "2", "rev-vdW-DF2": [0.02, 0.93, 4.6, 6.1, 7.1], "r²SCAN+rVV10": [0.0, 1.04, 3.5, 5.1, 6.3], "optB88-vdW": [0.04, 1.01, 3.8, 5.4, 6.5], "RPBE": [0.04, 0.99, 3.9, 5.5, 6.7], "bonds_at_the_saddle": "C–H 1.63 Å", "log10_prefactor": 14.3}, {"step": "CH2C(O)CHC(CH)O* → CH2C(O)CHC(C)O* + H*", "times": "2", "rev-vdW-DF2": [-0.79, 0.28, 11.2, 11.5, 11.7], "r²SCAN+rVV10": [-0.91, 0.26, 11.4, 11.6, 11.8], "optB88-vdW": [-0.64, 0.46, 9.3, 9.9, 10.3], "RPBE": [-0.56, 0.54, 8.3, 9.1, 9.7], "bonds_at_the_saddle": "C–H 1.49 Å", "log10_prefactor": 13.9}, {"step": "CH2C(O)CHC(C)O* → CHC(O)CHC(C)O* + H*", "times": "2", "rev-vdW-DF2": [0.12, 1.17, 2.6, 4.5, 5.9], "r²SCAN+rVV10": [0.09, 1.28, 1.4, 3.5, 5.0], "optB88-vdW": [0.12, 1.17, 2.6, 4.5, 5.9], "RPBE": [0.16, 1.23, 2.0, 4.0, 5.4], "bonds_at_the_saddle": "C–H 1.85 Å", "log10_prefactor": 14.8}, {"step": "CHC(O)CHC(C)O* → CC(O)CHC(C)O* + H*", "times": "2", "rev-vdW-DF2": [0.1, 0.91, 5.3, 6.7, 7.7], "r²SCAN+rVV10": [0.07, 0.96, 4.8, 6.3, 7.4], "optB88-vdW": [0.19, 1.04, 3.9, 5.6, 6.8], "RPBE": [0.29, 1.05, 3.7, 5.4, 6.6], "bonds_at_the_saddle": "C–H 1.41 Å", "log10_prefactor": 14.7}, {"step": "CC(O)CHC(C)O* → CC(O)CHCO* + C*", "times": "2", "rev-vdW-DF2": [-0.14, 0.93, 4.2, 5.8, 7.0], "r²SCAN+rVV10": [-0.16, 0.97, 3.8, 5.5, 6.7], "optB88-vdW": [-0.19, 1.03, 3.1, 5.0, 6.3], "RPBE": [-0.33, 0.82, 5.4, 6.8, 7.8], "bonds_at_the_saddle": "C–C 2.05 Å", "log10_prefactor": 14.0}, {"step": "CC(O)CHCO* → CHC(C)O* + CO*", "times": "2", "rev-vdW-DF2": [-0.12, 0.75, 5.5, 6.8, 7.8], "r²SCAN+rVV10": [-0.16, 0.75, 5.5, 6.8, 7.8], "optB88-vdW": [-0.04, 0.83, 4.7, 6.2, 7.2], "RPBE": [-0.1, 0.8, 5.0, 6.4, 7.4], "bonds_at_the_saddle": "C–C 1.81 Å", "log10_prefactor": 13.5}, {"step": "CHC(C)O* → CC(C)O* + H*", "times": "2", "rev-vdW-DF2": [0.38, 1.23, 1.1, 3.2, 4.6], "r²SCAN+rVV10": [0.3, 1.25, 0.8, 3.0, 4.5], "optB88-vdW": [0.39, 1.27, 0.6, 2.8, 4.3], "RPBE": [0.46, 1.36, -0.3, 2.0, 3.7], "bonds_at_the_saddle": "C–H 1.60 Å", "log10_prefactor": 13.9}, {"step": "MoO2* → MoO* + O*", "rev-vdW-DF2": [0.47, 1.13, 1.3, 3.4, 4.8], "r²SCAN+rVV10": [0.54, 1.25, 0.0, 2.3, 3.9], "optB88-vdW": [0.49, 1.12, 1.4, 3.5, 4.9], "RPBE": [0.42, 0.93, 3.4, 5.1, 6.3], "bonds_at_the_saddle": "Mo–O 2.90 Å", "log10_prefactor": 13.3}, {"step": "MoO* → Mo(s) + O*, as at a kink, with no saddle by assumption", "reaction_energy_eV": {"rev-vdW-DF2": -0.01, "r²SCAN+rVV10": -0.02, "optB88-vdW": 0.01, "RPBE": 0.3}}, {"step": "CC(C)O* + O* → CC(O)CO*", "times": "2", "rev-vdW-DF2": [0.86, 1.67, -5.0, -1.9, 0.3], "r²SCAN+rVV10": [0.88, 1.79, -6.3, -2.9, -0.6], "optB88-vdW": [0.85, 1.66, -4.8, -1.8, 0.4], "RPBE": [0.7, 1.54, -3.6, -0.8, 1.3], "bonds_at_the_saddle": "C–O 1.91 Å", "log10_prefactor": 12.8}, {"step": "CC(O)CO* → CCO* + CO*", "times": "2", "rev-vdW-DF2": [-0.69, 0.6, 7.4, 8.5, 9.3], "r²SCAN+rVV10": [-0.59, 0.63, 7.2, 8.3, 9.1], "optB88-vdW": [-0.62, 0.63, 7.1, 8.2, 9.0], "RPBE": [-0.91, 0.51, 8.4, 9.3, 9.9], "bonds_at_the_saddle": "C–C 1.88 Å", "log10_prefactor": 13.8}, {"step": "CCO* → CO* + C*", "times": "2", "rev-vdW-DF2": [0.58, 0.72, 5.8, 7.1, 8.0], "r²SCAN+rVV10": [0.63, 0.75, 5.5, 6.9, 7.8], "optB88-vdW": [0.54, 0.69, 6.2, 7.4, 8.3], "RPBE": [0.52, 0.65, 6.6, 7.7, 8.6], "bonds_at_the_saddle": "C–C 2.15 Å", "log10_prefactor": 13.5}, {"step": "C* + O* → CO*", "times": "4", "rev-vdW-DF2": [0.9, 1.55, -2.9, -0.1, 1.9], "r²SCAN+rVV10": [0.99, 1.65, -4.0, -1.0, 1.2], "optB88-vdW": [0.9, 1.55, -3.0, -0.1, 1.9], "RPBE": [0.62, 1.44, -1.8, 0.8, 2.7], "bonds_at_the_saddle": "C–O 1.76 Å", "log10_prefactor": 13.5}, {"step": "CO* → CO(g)", "times": "10", "rev-vdW-DF2": [2.03, 2.03, -5.0, -1.3, 1.3], "r²SCAN+rVV10": [2.18, 2.18, -6.6, -2.6, 0.1], "optB88-vdW": [1.92, 1.92, -3.8, -0.3, 2.1], "RPBE": [1.42, 1.42, 1.5, 4.0, 5.8], "log10_prefactor": 16.6}, {"step": "2 H* → H2*", "times": "7", "rev-vdW-DF2": [0.9, 1.0, 2.9, 4.7, 6.0], "r²SCAN+rVV10": [1.05, 1.12, 1.6, 3.7, 5.1], "optB88-vdW": [0.91, 1.03, 2.6, 4.5, 5.8], "RPBE": [0.9, 1.0, 2.9, 4.7, 6.0], "bonds_at_the_saddle": "H–H 1.21 Å", "log10_prefactor": 13.5}, {"step": "H2* → H2(g)", "times": "7", "rev-vdW-DF2": [0.22, 0.22, 12.4, 12.7, 12.9], "r²SCAN+rVV10": [0.3, 0.3, 11.6, 12.0, 12.3], "optB88-vdW": [0.19, 0.19, 12.8, 13.0, 13.1], "RPBE": [0.03, 0.03, 13.0, 13.1, 13.1], "log10_prefactor": 14.7}]}, {"dose": "O2", "sum": "2 O2(g) → 4 O*", "steps": [{"step": "O2(g) → 2 O*", "times": "2", "note": "No minimum was found for O2*, whose pieces stand for it.", "rev-vdW-DF2": [-7.51, 0.0, 5.2, 5.1, 5.1], "r²SCAN+rVV10": [-7.72, 0.0, 5.2, 5.1, 5.1], "optB88-vdW": [-7.55, 0.0, 5.2, 5.1, 5.1], "RPBE": [-6.36, 0.0, 5.2, 5.1, 5.1]}]}]}, "competing_reactions": {"fastest_steps_of_each_reactant_and_ligand": {"MoO2(acac)2*": [{"step": "MoO2(acac)2* → MoO2(CH3C(O)CHC(CH2)O)(acac)* + H*", "rev-vdW-DF2": [-1.27, 0.3, 10.7, 11.1, 11.4], "r²SCAN+rVV10": [-1.42, 0.31, 10.6, 11.0, 11.3], "optB88-vdW": [-1.08, 0.34, 10.3, 10.8, 11.1], "RPBE": [-0.53, 0.34, 10.4, 10.8, 11.1], "bonds_at_the_saddle": "C–H 1.55 Å", "log10_prefactor": 13.8}, {"step": "MoO2(acac)2* → MoO2(acac)* + acac*", "values": "as above"}, {"step": "MoO2(acac)2* → MoO(acac)2* + O*", "note": "Its top isn't a converged saddle, but is held where a learned potential's was.", "rev-vdW-DF2": [-0.91, 0.5, 7.4, 8.4, 9.2], "r²SCAN+rVV10": [-0.94, 0.49, 7.4, 8.4, 9.2], "optB88-vdW": [-0.79, 0.5, 7.4, 8.4, 9.1], "RPBE": [-0.48, 0.51, 7.2, 8.3, 9.0], "log10_prefactor": 12.8}, {"step": "MoO2(acac)2* → MoO2(acac)2(g)", "rev-vdW-DF2": [6.98, 6.98, -52.7, -39.5, -30.3], "r²SCAN+rVV10": [7.83, 7.83, -61.8, -47.0, -36.7], "optB88-vdW": [6.87, 6.87, -51.6, -38.6, -29.5], "RPBE": [3.45, 3.45, -15.1, -8.5, -3.9], "log10_prefactor": 21.8}], "acac*": [{"step": "acac* → CH3C(O)CHC(CH2)O* + H*", "values": "as above"}, {"step": "acac* + O* → CH3C(O)CHC(CH2)O* + OH*", "rev-vdW-DF2": [0.25, 0.78, 5.5, 6.7, 7.5], "r²SCAN+rVV10": [0.14, 0.81, 5.3, 6.5, 7.4], "optB88-vdW": [0.22, 0.84, 4.9, 6.2, 7.1], "RPBE": [0.14, 0.84, 4.9, 6.2, 7.1], "bonds_at_the_saddle": "C–H 1.47 Å, H–O 1.31 Å", "log10_prefactor": 13.6}]}, "the_precursor_alone": {"about": "One dose and purge of the precursor on the clean face at 400 °C, in rev-vdW-DF2's simulation.", "gases_given_off_less_taken_up_per_nm2": {"H2(g)": 18, "CO(g)": 15, "MoO2(acac)2(g)": -2.6}, "left_on_each_nm2": {"C2*": 5.2, "Mo*": 0.97, "O*": 0.32, "CC(C)O*": 0.28, "MoO2*": 0.051}, "one_of_its_routes": "MoO2(acac)2(g) → Mo(s) + 6 CO(g) + 7 H2(g) + 2 C2*", "steps": [{"step": "MoO2(acac)2(g) → MoO2(acac)2*", "values": "as above"}, {"step": "MoO2(acac)2* → MoO2(acac)* + acac*", "values": "as above"}, {"step": "MoO2(acac)* → MoO2* + acac*", "values": "as above"}, {"step": "acac* → CH3C(O)CHC(CH2)O* + H*", "times": "2", "values": "as above"}, {"step": "CH3C(O)CHC(CH2)O* → CH2C(O)CHC(CH2)O* + H*", "times": "2", "values": "as above"}, {"step": "CH2C(O)CHC(CH2)O* → CH2C(O)CHC(CH)O* + H*", "times": "2", "values": "as above"}, {"step": "CH2C(O)CHC(CH)O* → CH2C(O)CHC(C)O* + H*", "times": "2", "values": "as above"}, {"step": "CH2C(O)CHC(C)O* → CHC(O)CHC(C)O* + H*", "times": "2", "values": "as above"}, {"step": "CHC(O)CHC(C)O* → CC(O)CHC(C)O* + H*", "times": "2", "values": "as above"}, {"step": "CC(O)CHC(C)O* → CC(O)CHCO* + C*", "times": "2", "values": "as above"}, {"step": "CC(O)CHCO* → CHC(C)O* + CO*", "times": "2", "values": "as above"}, {"step": "CHC(C)O* → CC(C)O* + H*", "times": "2", "values": "as above"}, {"step": "MoO2* → MoO* + O*", "values": "as above"}, {"step": "MoO* → Mo(s) + O*, as at a kink, with no saddle by assumption", "values": "as above"}, {"step": "2 H* → H2*", "times": "7", "values": "as above"}, {"step": "H2* → H2(g)", "times": "7", "values": "as above"}, {"step": "CC(C)O* + O* → CC(O)CO*", "times": "2", "values": "as above"}, {"step": "CC(O)CO* → CCO* + CO*", "times": "2", "values": "as above"}, {"step": "CCO* → C2* + O*", "times": "2", "rev-vdW-DF2": [-1.1, 0.66, 6.5, 7.6, 8.5], "r²SCAN+rVV10": [-1.18, 0.64, 6.6, 7.8, 8.6], "optB88-vdW": [-1.12, 0.63, 6.7, 7.9, 8.7], "RPBE": [-0.87, 0.75, 5.5, 6.8, 7.8], "bonds_at_the_saddle": "C–O 1.70 Å", "log10_prefactor": 13.4}, {"step": "C* + O* → CO*", "times": "2", "values": "as above"}, {"step": "CO* → CO(g)", "times": "6", "values": "as above"}]}, "by_thermodynamics": {"about": "Each reactant's most favourable overall reaction by itself or with the film, whatever its rate, among the calculated solids and this network's gases, by rev-vdW-DF2's free energy at 300 °C.", "MoO2(acac)2": {"reaction": "22 Mo(s) + MoO2(acac)2(g) → 10 Mo2C(s) + 3 MoO2(s) + 7 H2(g)", "electronic energy, and free energy at 200, 300 and 400 °C with each gas at 1 bar, in eV": {"rev-vdW-DF2": [-9.83, -14.19, -14.71, -15.26], "r²SCAN+rVV10": [-9.15, -13.51, -14.02, -14.58], "optB88-vdW": [-9.86, -14.22, -14.74, -15.29], "RPBE": [-4.79, -9.15, -9.66, -10.22]}, "agreement": "The functionals agree on the sign at 300 °C, where they differ by up to 5.08 eV, or 38% of its mean size."}, "O2": {"reaction": "Mo(s) + O2(g) → MoO2(s)", "electronic energy, and free energy at 200, 300 and 400 °C with each gas at 1 bar, in eV": {"rev-vdW-DF2": [-6.27, -5.32, -5.13, -4.94], "r²SCAN+rVV10": [-6.48, -5.53, -5.34, -5.15], "optB88-vdW": [-6.56, -5.61, -5.42, -5.23], "RPBE": [-5.19, -4.23, -4.04, -3.86]}, "agreement": "The functionals agree on the sign at 300 °C, where they differ by up to 1.38 eV, or 28% of its mean size."}}, "decomposition_in_the_gas": {"method": "Single points in Gaussian bases in our DFT code, on PBE0-D3(BJ) structures, for the single steps that a search with the learned potential OrbMol-v2 found likeliest. Saddles have transition-state theory's rates, and bonds that break without one a ceiling, from rejoining at every collision. The rates are for 10 Pa of the vapour in 100 Pa of N2, and are forward ones alone, so less is lost where the products rejoin. Surfaces, chains and routes of several steps aren't counted, and can be far faster. Against 5 measured rates of silanes' and aluminium alkyls' eliminations at high pressure, the rates were off by a mean factor of 18.1 in ωB97M-V, 19.8 in PBE0-D3(BJ) and 86.0 in r²SCAN-D4. As free-energy barriers, in ωB97M-V, 8 differences between them of over 0.2 eV (0.68 on average) were 29% off, and 100% had the right sign. So ωB97M-V missed our pass mark (tenfold, with differences under 50% off and 85% right in sign). No transition metal's rate was checked, nor the slowing at low pressure. These rates aren't in the simulation.", "MoO2(acac)2": {"fastest_at_400_°C": "MoO2(acac)2 → MoO2(CH3C(O)CHC(CH2)O) + Hacac", "log10 of the calculated channels' forward rate per second at 200, 300 and 400 °C": {"ωB97M-V": [-7.6, -4.1, -1.4], "PBE0-D3(BJ)": [-6.2, -2.9, -0.6], "r²SCAN-D4": [-5.9, -2.7, -0.4], "ωB97M(2)": [-8.1, -4.5, -2.0], "CCSD(T)": [-8.0, -4.4, -1.9]}}, "O2": {"fastest_at_400_°C": "O2 → 2 O", "log10 of a ceiling on the calculated channels' forward rate per second at 200, 300 and 400 °C": {"ωB97M-V": [-48.3, -38.7, -32.0], "PBE0-D3(BJ)": [-49.1, -39.4, -32.5], "r²SCAN-D4": [-51.4, -41.2, -34.1], "ωB97M(2)": [-47.9, -38.4, -31.7], "CCSD(T)": [-45.8, -36.6, -30.2]}}}}, "simulated_growth": {"about": "Simulated every 25 °C. Growth is the metal's atoms a nm² in the last cycle, and counts from 0.15. It's unlimited, as in chemical vapour deposition, if it's over 30 or if a dose of the precursor by itself still deposits over a quarter as much after 200 to 1,900 s of it, on the shared steps, which lack any traps or routes that this cycle's add. That deposit may then still be changing, by tenfold or more. What one reactant deposits otherwise is named at about that share, and etching is a net loss of the metal. Such rates assume an endless supply of gas. Self-limited growth needn't be saturated, since the cycle may clear the residues that stop a reactant by itself. A window is where growth is self-limited, the metal's share of the deposit is within 9 at.% of the film's, the precursor doesn't go on depositing with its residues, and no foreign solid is named. One is named only if it's favoured at the end of every dose (in unlimited growth, of the precursor's), among the elements and the incomplete set of compounds, nearly all binary, that were calculated. The face also has to hold over one atom a nm² of each of its foreign elements, even if only in whole ligands, so a solid may be favoured within a window too. Of several, the one that gains most for each of its atoms is named, though another may be more stable. All four functionals put every checked deposition from a halide, a carbonyl or RuO4 too far uphill, by about half of its enthalpy's mean size, so a lack of growth, or etching, may be false even where they agree.", "doubt": "With O2 or O3 alone, all 12 checked published processes of Co, Cu, Ni and W gave oxides, which can't grow in these cycles, so the growth of metallic Mo is probably false. As the precursor lands, a ligand already lets go of much of its hold on the metal, so its binding includes that, and its first barriers aren't those of the whole molecule. Whether a search finds such a form is partly chance, and can make similar precursors' binding differ by over 2 eV. The precursor's carbon has no sink in the model's main runs, so any that stays shuts the face, and limits the growth by assumption. A lack of deposition by the precursor alone, or a window's upper end, is therefore no sign that it's stable. In the other limit, if its carbon can also become graphite with no barrier, which may be too easy, the precursor alone first goes on depositing at 475 °C in rev-vdW-DF2. Only bare C atoms and chains become graphite, so any other fragments can jam the face, and delay that by over 100 K. MoO2 or MoO3 leaves as fast as its vapour pressure in the model allows at 650 °C in rev-vdW-DF2; 350 to 375 and 625 to 650 °C in RPBE. That rate is an upper bound, and the pressure can be several powers of ten off, so any etching, onset or end of growth there is unsure. Up to 400 °C the film is etched as MoO3 in only some functionals (350 to 400 °C in RPBE), so that may be their error. At 350 °C that gas's vapour pressure is about 1e-16 Pa in rev-vdW-DF2, 1e-20 Pa in r²SCAN+rVV10, 1e-17 Pa in optB88-vdW and 1e-5 Pa in RPBE. Near or below the simulated amounts of O*, DFT's layers rebuild the face or react, so their saturation is unsure, and a real face may go on reacting.", "rev-vdW-DF2": {"outcomes": {"50 to 100 °C": "no growth of Mo, with solid MoO2 favoured", "125 to 475 °C": "no growth of Mo, with solid C favoured", "500 to 625 °C": "self-limited growth, with solid MoC favoured", "650 °C": "etching, with solid MoO2 favoured"}, "°C": [100, 150, 200, 250, 300, 350, 400], "Mo in a cycle": [0, 0, 0, 0, 0, 0, -0.0063], "Mo from the precursor alone, with no sink for its carbon": [0, 0, 0, 0, 0.014, 0, 0], "Mo from the precursor alone, if its residues can form solids, and its carbon graphite, with no barrier": [0.02, 0, 0, 0.011, 0, 0, 0], "C left in broken ligands by its first dose": [14, 12, 11, 8.5, 7.8, 8.1, 11], "at_400_°C_where_the_cycles_give_no_growth": {"left_on_each_nm2": {"O*": 12, "C2*": 5.5, "MoO2*": 1.0, "Mo*": 0.97}}}, "r²SCAN+rVV10": {"outcomes": {"50 to 175 °C": "no growth of Mo, with solid MoO2 favoured", "200 to 500 °C": "no growth of Mo, with solid C favoured", "525 °C": "no growth of Mo, with solid MoO2 favoured", "550 to 650 °C": "self-limited growth, with solid C favoured"}, "°C": [100, 150, 200, 250, 300, 350, 400], "Mo in a cycle": [0, 0, 0, 0, 0, 0, 0], "Mo from the precursor alone, with no sink for its carbon": [0, 0, 0, -0.0057, 0.011, 0, 0], "Mo from the precursor alone, if its residues can form solids, and its carbon graphite, with no barrier": [0, 0.017, 0, 0, 0.025, 0, 0], "C left in broken ligands by its first dose": [9.1, 14, 13, 11, 8.8, 8.2, 8.8], "at_400_°C_where_the_cycles_give_no_growth": {"left_on_each_nm2": {"O*": 15, "C2*": 4.2, "MoO2*": 0.8, "Mo*": 0.56}}}, "optB88-vdW": {"outcomes": {"50 to 125 °C": "no growth of Mo, with solid MoO2 favoured", "150 to 500 °C": "no growth of Mo, with solid C favoured", "525 to 650 °C": "self-limited growth, with solid C favoured"}, "°C": [100, 150, 200, 250, 300, 350, 400], "Mo in a cycle": [0, 0, 0, 0, 0, 0, -0.0064], "Mo from the precursor alone, with no sink for its carbon": [0.011, 0, 0, 0.012, 0, 0, 0], "Mo from the precursor alone, if its residues can form solids, and its carbon graphite, with no barrier": [0.022, 0.015, 0, 0.081, 0.63, 2.9, 1.7], "still_changing_in_the_last_cycle": "500 °C", "C left in broken ligands by its first dose": [14, 13, 11, 8.2, 7.8, 9.1, 12], "at_400_°C_where_the_cycles_give_no_growth": {"left_on_each_nm2": {"O*": 13, "C2*": 5.4, "Mo*": 1.2, "MoO2*": 0.83}}}, "RPBE": {"outcomes": {"50 to 75 °C": "no growth of Mo, with solid Mo4O11 favoured", "100 to 325 °C": "no growth of Mo, with solid C favoured", "350 to 400 °C": "etching, with solid Mo4O11 favoured", "425 to 450 °C": "etching", "475 to 550 °C": "self-limited growth, with solid Mo2C favoured", "575 to 650 °C": "etching"}, "°C": [100, 150, 200, 250, 300, 350, 400], "Mo in a cycle": [0, 0, 0, 0, 0, -0.93, -4.0], "Mo from the precursor alone, with no sink for its carbon": [0, 0, 0, 0, 0.023, 0, 0], "Mo from the precursor alone, if its residues can form solids, and its carbon graphite, with no barrier": [0, 0, 0, 0, 0.021, 0.55, 1.6], "C left in broken ligands by its first dose": [7.0, 6.8, 7.6, 6.9, 6.7, 6.5, 7.3], "at_325_°C_where_the_cycles_give_no_growth": {"left_on_each_nm2": {"O*": 10, "MoO2*": 3.5, "C2*": 3.1, "Mo*": 1.3}}}, "rev-vdW-DF2, if every adsorbate crowds every other": {"50 to 100 °C": "no growth of Mo, with solid MoO2 favoured", "125 to 425 °C": "no growth of Mo, with solid C favoured", "450 °C": "self-limited growth, with solid C favoured", "475 to 625 °C": "self-limited growth, with solid MoC favoured", "650 °C": "etching, with solid MoO2 favoured"}}, "one_simulated_cycle": {"about": "Cycle 79 of rev-vdW-DF2's simulation at 500 °C, on each nm². Only the largest amounts are given.", "doses": [{"dose": "MoO2(acac)2", "gases_given_off_less_taken_up": {"CO(g)": 34, "H2(g)": 25, "MoO2(acac)2(g)": -3.6, "CO2(g)": 0.025}, "left_after_its_purge": {"C2*": 4.5, "Mo*": 1.5, "CC(C)O*": 1.1}}, {"dose": "O2", "gases_given_off_less_taken_up": {"O2(g)": -7.2, "CO(g)": 1.4, "CO2(g)": 0.13}, "left_after_its_purge": {"O*": 9.3, "C2*": 5.3, "MoO2*": 2.3, "Mo*": 1.5}}]}, "simulated_window_up_to_400_°C": {"rev-vdW-DF2": "none", "r²SCAN+rVV10": "none", "optB88-vdW": "none", "RPBE": "none", "agreement": "No functional has one.", "rev-vdW-DF2, if every adsorbate crowds every other": "none", "rev-vdW-DF2, if the steps whose tops weren't found have no barrier": "none"}}